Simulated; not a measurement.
{"formula": "HgSb2", "space_group": "I4_1/amd", "property": "orbital make-up of the electronic states", "method": {"name": "r²SCAN+rVV10, with Löwdin's projections of the states", "program": "our DFT code", "known_error": "In our tests on 61 crystals, our DFT code and VASP agreed within 0.05 eV on a centre and 1 point on a share nine times in ten, but another choice of orbitals often changes a share by 10 to 60% of itself, and typically moves a centre by 0.1 eV, or by 0.3 for an early metal's d and 0.7 for a metal's p."}, "notes": ["Our DFT code projects the states on free atoms' orbitals, made orthogonal by Löwdin's method, and our own script averages over energy, so counts and shares are approximate.", "A shell's centre is the mean energy of the middle 80% of its filled states, over all its element's atoms, and its marks are the means around their 10% and 90% points. Its count includes its share of the bonds, so a formally empty shell has one too.", "Energies are from the Fermi level, and states are counted down to −17 eV. A shell may have gaps between its marks, so its centre is a mean and needn't be a level. Weight in a distant band can pull a mark far out, and the centre too.", "Densities of states are of both spins, and are converged to about 5%, except beside narrow peaks and in dips. Those at the Fermi level are averaged over about 0.1 eV, so beside a steep edge they take in its tail.", "The rest of the states lies in shells that aren't named, such as most elements' outer s, or in no orbital, as between the atoms. Most metals' empty p shells aren't projected on, so their neighbours' counts and shares take in part of that weight.", "These states are calculated without spin–orbit coupling, which would split Hg 5d and Sb 5p."], "caution": "The crystal's structure or ground state is in some doubt; see the notes after the results.", "values": {"filled_shells": {"Hg 5d": {"electrons_per_atom": 9.9, "centre_eV": -7.28, "lower_mark_eV": -7.7, "upper_mark_eV": -6.8}, "Sb 5s": {"electrons_per_atom": 1.8, "centre_eV": -9.18, "lower_mark_eV": -11.9, "upper_mark_eV": -3.7}, "Sb 5p": {"electrons_per_atom": 3.4, "centre_eV": -3.13, "lower_mark_eV": -8.0, "upper_mark_eV": -0.6}}, "states_at_the_fermi_level_per_eV_per_atom": 0.35, "mean_states_per_eV_per_atom_in_ranges_from_the_fermi_level": {"−1.5 to 0 eV": 0.51, "−0.3 to 0 eV": 0.37, "0 to 0.3 eV": 0.42, "0 to 1.5 eV": 0.42}, "shares_at_the_fermi_level_percent": {"Sb 5p": 78, "Sb 5s": 6, "Hg 5d": 2, "the rest": 14}, "states_at_the_fermi_level_per_eV_per_atom_of_its_element": {"Hg 5d": 0.026, "Sb 5s": 0.031, "Sb 5p": 0.41}}, "structure": {"origin_choice": 2, "cell": {"a": 5.834, "c": 9.419}, "sites": [["Hg", "4a", 0, 0.75, 0.125], ["Sb", "8e", 0, 0.25, 0.2152]], "relaxed_in": "r²SCAN+rVV10", "starting_structure": "a calculated one from the Alexandria database"}, "ground_state": {"method": "r²SCAN+rVV10", "program": "our DFT code", "energy_above_hull_meV_per_atom": 129, "magnetic_order": "none"}, "notes_on_the_results": {"notes": ["Within 1.5 eV of the Fermi level the density of states, per eV and atom and averaged over about 0.1 eV, is highest (0.60) at −1.10 eV. Within 1.5 eV of the Fermi level it is lowest (0.35) at the Fermi level.", "The remaining notes are on the crystal's structure and ground state.", "Another structure of this formula, one from Alexandria in space group P-3m1, lies 87 meV per atom below the crystal."]}, "run_times": {"this_property": ["Our DFT code, r²SCAN+rVV10 single point with density of states (6 atoms, 8×8×8 k-mesh, 14×14×14 k-mesh for the density of states): 14 s on 16 vCPUs (Intel Xeon)."]}}